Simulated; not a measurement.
{"formula": "ZnSiO3", "space_group": "C2/c", "property": "electronic permittivity and Born charges", "method": {"name": "HSE06 perturbation theory, with the ions held, on the structure from r²SCAN", "program": "dft", "known_error": "In our tests of HSE06 on 19 crystals without moments, the electronic permittivity was typically 2% from the measured one, and at worst 35% too low."}, "notes": ["The indices and the reflectance, at normal incidence, hold well below the gap and above the vibrations, and the polarisability is by Clausius and Mossotti's relation. A single permittivity is a mean over directions, and the single index and the reflectance follow from the mean electronic permittivity. The principal indices are listed lowest first, and the birefringence is their spread.", "Tensors have x along a and y in the plane of a and b, and a Born tensor is that of the atom at its site's listed position, with a row for each direction of the field. An element's sites are numbered in the structure's order.", "The structure's stability wasn't tested in HSE06.", "The remaining notes are on the crystal's structure and ground state.", "The measured crystal that matches it was made under high pressure, and may be only metastable at normal pressure.", "The gap in r²SCAN is typically 20 to 30% too narrow, by our tests."], "values": {"electronic_permittivity": 2.93, "refractive_index": 1.71, "principal_refractive_indices": [1.696, 1.696, 1.741], "birefringence": 0.045, "reflectance_below_the_gap": 0.069, "electronic_polarisability_Å3_per_formula_unit": 5.18, "electronic_permittivity_tensor": [[2.88, 0, 0.01], [0, 2.88, 0], [0.01, 0, 3.03]], "born_charges_e": [{"site": "Zn1", "mean": 2.33, "tensor": [[2.19, 0, -0.09], [0, 2.39, 0], [-0.12, 0, 2.41]]}, {"site": "Zn2", "mean": 2.1, "tensor": [[1.98, 0, 0.04], [0, 1.98, 0], [0.03, 0, 2.32]]}, {"site": "Si", "mean": 3.35, "tensor": [[3.4, 0.36, 0.07], [-0.05, 3.16, 0.21], [0.08, 0.21, 3.49]]}, {"site": "O1", "mean": -1.81, "tensor": [[-1.58, -0.59, -0.14], [-0.52, -2.06, -0.36], [-0.12, -0.26, -1.78]]}, {"site": "O2", "mean": -1.9, "tensor": [[-2.31, 0.06, -0.26], [0.13, -1.59, 0.02], [-0.28, -0.02, -1.81]]}, {"site": "O3", "mean": -1.85, "tensor": [[-1.59, 0.25, 0.36], [0.25, -1.69, -0.68], [0.37, -0.73, -2.27]]}]}, "measured": ["Measured on ZnSiO3 (amorphous): refractive index 1.65 (at 589 nm)."], "structure": {"cell": {"a": 9.8, "b": 9.205, "c": 5.294, "beta": 111.73}, "sites": [["Zn", "4e", 0, 0.109, 0.25], ["Zn", "4e", 0, 0.7661, 0.25], ["Si", "8f", 0.1976, 0.4154, 0.2334], ["O", "8f", 0.1207, 0.2606, 0.1253], ["O", "8f", 0.1231, 0.0865, 0.644], ["O", "8f", 0.1448, 0.4735, 0.4737]], "relaxed_in": "r²SCAN", "starting_structure": "a measured one from the Crystallography Open Database"}, "ground_state": {"method": "r²SCAN", "program": "dft", "energy_above_hull_meV_per_atom": 28, "magnetic_order": "none"}, "run_times": {"this_property": ["HSE06 single point (20 atoms, 12 k-points): 15 s on 16 vCPUs (AMD EPYC).", "HSE06 DFPT permittivity and Born charges with their ground state (20 atoms, 12 k-points): 2.6 min on 16 vCPUs (AMD EPYC).", "Together these used 46 vCPU-minutes."]}}